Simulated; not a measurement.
{"formula": "La3ZnAlS7", "space_group": "P6_3", "property": "elastic stiffness", "method": {"name": "r²SCAN, from the stresses under strains of about 1% with the atoms relaxed, at 0 K", "program": "dft", "known_error": "In our tests of r²SCAN on semiconductors and insulators without moments, the bulk modulus was typically 6% from the measured one (167 crystals), and the shear modulus 4%, mostly too high (57)."}, "notes": ["The constants are the independent ones, in Voigt's notation, with x along a and y in the plane of a and b.", "The first three moduli are a polycrystal's, as Hill's means of Reuss's and Voigt's bounds, and they give the sound speeds and the Debye temperature. The hydrostatic bulk modulus is a single crystal's, in the limit of zero pressure. The minimum conductivity is Cahill's estimate of what vibrations alone would carry in the same solid fully disordered, at high temperature, and isn't the crystal's.", "An elastically stable crystal can still have unstable vibrations.", "The remaining notes are on the crystal's structure and ground state.", "The gap in r²SCAN is typically 20 to 30% too narrow, by our tests."], "caution": "The crystal's structure or ground state is in some doubt; see the notes after the results.", "values": {"bulk_modulus_GPa": 59.3, "shear_modulus_GPa": 29.0, "young_modulus_GPa": 74.9, "poisson_ratio": 0.29, "elastically_stable": true, "elastic_constants_GPa": {"C11": 112, "C12": 34.8, "C13": 47.5, "C33": 64.6, "C44": 32.7}, "density_g_per_cm3": 4.35, "hydrostatic_bulk_modulus_GPa": 57.8, "bulk_modulus_bounds_GPa": [57.8, 60.8], "shear_modulus_bounds_GPa": [26.7, 31.3], "universal_anisotropy_index": 0.9, "bulk_over_shear_modulus": 2.04, "young_moduli_along_x_y_z_GPa": [76.7, 76.7, 33.8], "linear_compressibilities_along_x_y_z_per_TPa": [3.46, 3.46, 10.4], "longitudinal_sound_speed_km_per_s": 4.74, "transverse_sound_speed_km_per_s": 2.58, "mean_sound_speed_km_per_s": 2.88, "debye_temperature_K": 300, "minimum_lattice_thermal_conductivity_W_per_m_K": 0.68}, "structure": {"cell": {"a": 10.277, "c": 6.118}, "sites": [["La", "6c", 0.1377, 0.3752, 0], ["Zn", "2a", 0, 0, 0.0635], ["Al", "2b", "1/3", "2/3", 0.4189], ["S", "2b", "1/3", "2/3", 0.7827], ["S", "6c", 0.0927, 0.2486, 0.5334], ["S", "6c", 0.1037, 0.5831, 0.2723]], "relaxed_in": "r²SCAN", "starting_structure": "a calculated one from the Materials Project"}, "ground_state": {"method": "r²SCAN", "program": "dft", "energy_above_hull_meV_per_atom": 7, "magnetic_order": "none"}, "notes_on_the_results": {"notes": ["The remaining notes are on the crystal's structure and ground state.", "The crystal's relaxation moved far from the starting structure."]}, "run_times": {"this_property": ["r²SCAN relaxation in a fixed cell for the elastic constants, 3 runs (24 atoms, 45 k-points, 5 steps): 28 to 44 s each on 16 vCPUs, summing to 1.9 min.", "r²SCAN relaxation in a fixed cell for the elastic constants (24 atoms, 45 k-points, 5 steps): 5 s on one H100 GPU.", "r²SCAN relaxation in a fixed cell for the elastic constants (24 atoms, 45 k-points, 4 steps): 2.6 min on 4 vCPUs (Intel Xeon Platinum 8259CL).", "Together these used 41 vCPU-minutes and 5 s of an H100."]}}